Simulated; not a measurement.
{"formula": "Na2LiRhO4", "space_group": "P2/m", "property": "magnetocrystalline anisotropy and orbital moments", "method": {"name": "r²SCAN with spin–orbit coupling, in the projected form, by second variation, and then self-consistently, without the spins' canting", "program": "dft", "known_error": "Our tests hardly cover such a crystal, and so don't give its error. r²SCAN has no unique form for spins that can tilt. On 60 random magnets with small cells, in the DFT code but with older PAW data and coarser k-meshes, the spin–orbit part in its multicollinear form, which we trust less, differed from the projected form's by a median of 21%, and had the other sign for 6."}, "notes": ["With 4d and 5d ions we have set three insulators against measurements, whose sizes are uncertain by a factor of two or three. For SrRu₂O₆ and NaOsO₃ r²SCAN gave the measured easy axis, but a smaller size, by up to about five times, or fifteen with canting left out. For (NH₄)₂ReF₆, with rubidium standing in for its ammonium, it gave about twice the size that a powder's susceptibility suggests, and the other sign.", "The anisotropy is for 0 K, and includes the dipolar energy. We haven't tested the orbital moments against measurements.", "An element's sites are numbered as they come in the structure.", "The remaining notes are on the crystal's structure and ground state.", "r²SCAN can choose the wrong magnetic order, or give one to a crystal that really has none."], "caution": "Some of these results are doubtful; see the notes after them.", "structure": {"cell": {"a": 5.17, "b": 3.086, "c": 5.486, "beta": 107.86}, "sites": [["Na", "1a", 0, 0, 0], ["Na", "1e", 0.5, 0.5, 0], ["Li", "1f", 0, 0.5, 0.5], ["Rh", "1g", 0.5, 0, 0.5], ["O", "2m", 0.2666, 0, 0.7051], ["O", "2n", 0.2786, 0.5, 0.2975]], "relaxed_in": "r²SCAN", "starting_structure": "a calculated one from the Alexandria database"}, "values": {"anisotropy_constant_MJ_per_m3": 0.15, "anisotropy_energy_meV_per_magnetic_atom": 0.077, "hard_axis": "[1 0 −0.96]", "direction_is_clear_of_the_known_error": null, "orbital_moments_μB": {"spins along b": {"Rh": 0.041, "O1": 0.012, "O2": 0.009}, "spins along [1 0 0.93]": {"Rh": 0.027, "O1": 0.013, "O2": 0.008}}}, "ground_state": {"method": "r²SCAN", "program": "dft", "energy_above_hull_meV_per_atom": 0, "magnetic_order": "antiferromagnetic"}, "notes_on_the_results": {"notes": ["In the calculated order, spins are parallel out to 3.09 Å, and opposed in all of the Rh–Rh pairs at 5.17 Å and in all at 5.49 Å. The real crystal's pattern can be another.", "These values may be far off, even in sign, since it is an insulator whose Rh has 3 of one spin's d orbitals, and 1 of the other's, over 80% full. If its 4d or 5d ion has four d electrons, as its orbitals' occupations suggest, spin–orbit coupling may really cancel the moment.", "Spin–orbit coupling is added to the collinear state by second variation, and then self-consistently. In r²SCAN the spin moments within atomic spheres are Rh ±0.85, O1 ±0.34 μB. The magnetic atoms are taken to be those of Rh. Without spin–orbit coupling, and on a rough k-mesh, the gap is about 1.1 eV. With the coupling, the narrowest in the self-consistent runs is 0.96 eV.", "The easiest direction comes out as b. Spins along [1 0 0.93] cost 0.08 meV per magnetic atom more, and along [1 0 −0.96], the hardest, 4.90. The barrier between the first two is K = 0.15 MJ/m³. In our tests on insulators semilocal functionals have missed by as much as this K, so which direction is easiest is in some doubt.", "In meV per magnetic atom, the energy along [1 0 0.93] less that along b is made of +0.058 from spin–orbit coupling in second variation, +0.002 from making it self-consistent and +0.016 from the dipolar fields between the atoms (without a sample's shape). Half the change in each element's spin–orbit energy is Na +0.000, Li +0.000, Rh +0.059, O −0.003. That splits what two elements cause together equally between them, and would add up to the first part if second order were exact.", "Orbital moments are means over a site's atoms, projected on orthogonalised (Löwdin) atomic orbitals, in second variation, and positive where parallel to the atom's spin.", "The dipolar part is summed over the spin density of the run without spin–orbit coupling. It leaves out each atom's field on itself, taking an atom to be all the points that lie nearest to it.", "In its projected form, r²SCAN sees the spin density only along the direction that is being tested, so a tilt of the spins away from that direction has no exchange field. Symmetry lets the spins cant when they lie along some of these directions. The projected form leaves out the energy of that canting, which can exceed the whole anisotropy, and reverse its sign. Second variation in the multicollinear form, which includes canting but can also give an ion a false anisotropy, above all one of spin ½, would make the whole energy along [1 0 0.93] less that along b −0.078 meV per magnetic atom, in place of +0.077, and [1 0 0.93] the easiest direction.", "The finest k-mesh has 576 points, with a smearing of 0.05 eV. The directions are compared by their free energies at that smearing. The PAW data and the cutoff, of 594 eV, are the defaults of the DFT code.", "The remaining notes are on the crystal's structure and ground state.", "Without a U, the gap in r²SCAN of a compound with moments on an open d shell can be several times too narrow.", "The ground state leaves out spin–orbit coupling, which is strong on Rh, and can change or remove the moments, and with them the order and any gap."]}, "run_times": {"this_property": ["r²SCAN single point (16 atoms, 72 k-points, spin-polarised): 4 s on 16 vCPUs (Intel Xeon).", "NumPy and SciPy, dipolar sum over the spin density: 2 s on 16 vCPUs (Intel Xeon).", "r²SCAN single point with force-theorem magnetic anisotropy, continued from the converged state (16 atoms, 72 k-points, 576-point k-mesh for the non-self-consistent bands, spin-polarised): 38 s on 16 vCPUs (Intel Xeon).", "r²SCAN+SOC single point, 4 runs (16 atoms, 576 k-points, non-collinear): 71 to 91 s each on 16 vCPUs (Intel Xeon), summing to 5.3 min.", "r²SCAN single point with force-theorem magnetic anisotropy (16 atoms, 72 k-points, 576-point k-mesh for the non-self-consistent bands, spin-polarised): 48 s on 16 vCPUs (Intel Xeon).", "Together these used 1.8 vCPU-hours."]}}